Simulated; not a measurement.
{"formula": "Mg2ZnBN3", "space_group": "P6_3/mmc", "property": "effective masses", "method": {"name": "r²SCAN without spin–orbit coupling or phonons, as the bare bands' conductivity masses, averaged over each edge's carriers at 300 K", "program": "The DFT code and BoltzTraP2 26.3.1", "known_error": "In our tests against HSE06 with spin–orbit coupling, r²SCAN's mean masses were 8% off for the electrons of 12 semiconductors and 13% off for the holes of nine, which were mostly too light."}, "notes": ["A carrier's mass is the harmonic mean over directions.", "The distance to the next band is the least at one k-point, among the states within 0.1 eV of the edge.", "Values are capped at 50 mₑ. A heavier mass is only rough, and the interpolation's noise can make it far too light.", "The remaining notes are on the crystal's structure and ground state.", "The gap in r²SCAN is typically 20 to 30% too narrow, by our tests."], "values": {"electron_mass_mₑ": 0.26, "electron_masses_by_direction_mₑ": {"in the ab plane": 0.22, "along c": 0.47}, "electron_density_of_states_mass_mₑ": 0.27, "effective_density_of_conduction_states_at_300_K_per_cm3": 3.5e+18, "conduction_bottom_at": "Γ", "distance_to_the_next_conduction_band_eV": 0.44, "hole_mass_mₑ": 0.8, "hole_masses_by_direction_mₑ": {"in the ab plane": 0.54, "along c": "over 50"}, "hole_density_of_states_mass_mₑ": 2.6, "effective_density_of_valence_states_at_300_K_per_cm3": 1.1e+20, "valence_top_at": "Γ", "distance_to_the_next_valence_band_eV": 0.0}, "structure": {"cell": {"a": 3.444, "c": 16.479}, "sites": [["Mg", "4f", "1/3", "2/3", 0.1228], ["Zn", "2b", 0, 0, 0.25], ["B", "2a", 0, 0, 0], ["N", "2c", "1/3", "2/3", 0.25], ["N", "4e", 0, 0, 0.0811]], "relaxed_in": "r²SCAN", "starting_structure": "a calculated one, made by putting other elements into a structure from the Materials Project or the Crystallography Open Database and relaxing it with the learned potential PET-OMat"}, "ground_state": {"method": "r²SCAN", "program": "dft", "energy_above_hull_meV_per_atom": 12, "magnetic_order": "none"}, "notes_on_the_results": {"notes": ["Holes, whose edge lies at Γ: 0.54 mₑ in the ab plane and 100 along c, with a harmonic mean of 0.80. Their density-of-states mass, with all bands and valleys, is 2.64 mₑ. Two bands meet at the edge."]}, "run_times": {"this_property": ["r²SCAN single point with band energies, 4 runs (14 atoms, 98 k-points): from 11 s (bands at 38 k-points) to 14 s (bands at 59 k-points) on 4 vCPUs (AMD EPYC), summing to 48 s.", "r²SCAN single point with band energies, 2 runs (14 atoms, 98 k-points, bands at 320 k-points): 8 to 9 s each on 16 vCPUs (AMD EPYC).", "BoltzTraP2, band interpolation and Boltzmann transport (14 atoms, 6 bands, 151 irreducible k-points): 20 s on 4 vCPUs (AMD EPYC).", "Together these used 9.1 vCPU-minutes."]}}